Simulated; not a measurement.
{"formula": "Sn", "space_group": "Pm-3m", "property": "orbital make-up of the electronic states", "method": {"name": "r²SCAN, with Löwdin's projections of the states", "program": "our DFT code", "known_error": "In our tests on 61 crystals, our DFT code and VASP agreed within 0.05 eV on a centre and 1 point on a share nine times in ten, but another choice of orbitals often changes a share by 10 to 60% of itself, and typically moves a centre by 0.1 eV, or by 0.3 for an early metal's d and 0.7 for a metal's p."}, "notes": ["Our DFT code projects the states on free atoms' orbitals, made orthogonal by Löwdin's method, and our own script averages over energy, so counts and shares are approximate.", "A shell's centre is the mean energy of the middle 80% of its filled states, over all its element's atoms, and its marks are the means around their 10% and 90% points. Its count includes its share of the bonds, so a formally empty shell has one too.", "Energies are from the Fermi level, and states are counted down to −17 eV. A shell may have gaps between its marks, so its centre is a mean and needn't be a level. Weight in a distant band can pull a mark far out, and the centre too.", "Densities of states are of both spins, and are converged to about 5%, except beside narrow peaks and in dips. Those at the Fermi level are averaged over about 0.1 eV, so beside a steep edge they take in its tail.", "The rest of the states lies in shells that aren't named, such as most elements' outer s, or in no orbital, as between the atoms.", "These states are calculated without spin–orbit coupling, which would split Sn 5p.", "The remaining notes are on the crystal's structure and ground state.", "r²SCAN puts grey tin, the reference for Sn, about 0.1 eV per atom too far below white tin, the metal (against the real difference in Mehl et al., arXiv:2010.07168). So a metal's formation energy can be about 0.1 eV too high for each Sn atom, as our fit to measured intermetallics also finds, with a wide scatter. That changes its energy above the hull only where elemental Sn is a competing phase."], "caution": "The crystal's structure or ground state is in some doubt; see the notes after the results.", "structure": {"cell": {"a": 3.056}, "sites": [["Sn", "1a", 0, 0, 0]], "relaxed_in": "r²SCAN", "starting_structure": "a calculated one from the Alexandria database"}, "values": {"filled_shells": {"Sn 5s": {"electrons_per_atom": 1.5, "centre_eV": -7.01, "lower_mark_eV": -9.9, "upper_mark_eV": -2.7}, "Sn 5p": {"electrons_per_atom": 2.5, "centre_eV": -2.98, "lower_mark_eV": -8.0, "upper_mark_eV": -0.5}}, "states_at_the_fermi_level_per_eV_per_atom": 0.55, "mean_states_per_eV_per_atom_in_ranges_from_the_fermi_level": {"−1.5 to 0 eV": 0.55, "−0.3 to 0 eV": 0.54, "0 to 0.3 eV": 0.53, "0 to 1.5 eV": 0.49}, "shares_at_the_fermi_level_percent": {"Sn 5p": 85, "Sn 5s": 13, "the rest": 2}, "states_at_the_fermi_level_per_eV_per_atom_of_its_element": {"Sn 5s": 0.072, "Sn 5p": 0.46}}, "ground_state": {"method": "r²SCAN", "program": "our DFT code", "energy_above_hull_meV_per_atom": 142, "magnetic_order": "none"}, "notes_on_the_results": {"notes": ["Within 1.5 eV of the Fermi level the density of states, per eV and atom and averaged over about 0.1 eV, is highest (0.57) at the lower end of that range. Within 1.5 eV of the Fermi level it is lowest (0.43) at the upper end of that range.", "The remaining notes are on the crystal's structure and ground state.", "The crystal's relaxation began in space group Pa-3 with 8 atoms in the primitive cell, and ended within 0.03 Å of the higher symmetry of space group Pm-3m.", "Another structure of this formula, a measured one (COD 9008568) in space group Fd-3m, lies 142 meV per atom below the crystal."]}, "run_times": {"this_property": ["Our DFT code, r²SCAN single point with density of states (1 atom, 12×12×12 k-mesh, 21×21×21 k-mesh for the density of states): 4 s on 4 vCPUs (Intel Xeon)."]}}